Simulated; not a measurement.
{"formula": "Zr3TiO8", "space_group": "I-42m", "property": "vacancy", "of": {"defect": "Zr vacancy", "charge": 0}, "method": {"name": "r²SCAN supercell, relaxed in a fixed cell", "program": "dft", "known_error": "In 25 pure metals the vacancy's energy was 0.3 eV from the measured one on average and up to 1.1 eV off, and five vacancies other than O's in compounds with a gap were 0.2 to 1.1 eV too low; no alloy or metallic compound was checked, and of magnetic compounds only two oxides, whose O vacancies were 0.3 and 0.9 eV too high."}, "notes": ["Those differ slightly, which adds to the error of any difference between the runs, and can by itself fail a check.", "Only the neutral defect was calculated, though in a crystal with a gap a charged one may cost less.", "An element's sites are numbered in the order in which the structure lists them.", "The remaining notes are on the crystal's structure and ground state.", "In a wide-gap oxide of Ti, V, Nb, Ta, Mo or W, the gap in r²SCAN is typically 0 to 15% below the measured edge of absorption, by our tests."], "structure": {"cell": {"a": 5.041, "c": 10.462}, "sites": [["Zr", "2a", 0, 0, 0], ["Zr", "4d", 0, 0.5, 0.25], ["Ti", "2b", 0, 0, 0.5], ["O", "8i", 0.2073, 0.2073, 0.1572], ["O", "8i", 0.2222, 0.2222, 0.4085]], "relaxed_in": "r²SCAN", "starting_structure": "a calculated one from the Materials Project"}, "values": {"formation_energy_with_its_atom_put_in_its_element_eV": null, "element_as": null, "change_of_net_moment_muB": null}, "ground_state": {"method": "r²SCAN", "program": "dft", "energy_above_hull_meV_per_atom": 22, "magnetic_order": "none"}, "notes_on_the_results": {"notes": ["Its energy isn't settled. Of the 51 atoms over 5.0 Å away, it moves 4 by more than the 0.5 Å that is allowed. The largest such move is O's 0.53 Å, so the supercell may be too small for it, or the crystal unstable. The crystal itself has a lower form, into which the defect lets it relax. With the atom put back, the supercell of 96 atoms relaxes to 4 meV per atom under the crystal, or 0.42 eV in all. There Ti has moved furthest, by 0.47 Å, and to within 0.1 Å the space group is P2_12_12. In a supercell of 96 atoms that repeats every 10.1 Å, the calculation gave 15.53 eV for the vacancy on Zr2, against ω-Zr (space group P6/mmm, lower in r²SCAN than its usual form). The vacancy is set against the supercell relaxed without it, which lies 0.42 eV under the undistorted crystal. A lone vacancy's energy in this crystal may be very different, so nothing here counts as a value. A learned potential (PET-OMat) gave DFT its first guess. 12 further starting structures for DFT had a new bond or two between the vacancy's anions. One of those gave the lowest form. Its lead over the other forms may include the crystal's own gain."]}, "run_times": {"this_property": ["The learned potential PET-OMat, relaxations of a supercell with a vacancy (95 atoms, 2 defect positions): 76 s on 16 vCPUs (Intel Xeon).", "r²SCAN relaxation in a fixed cell, 24 runs (9 k-points): from 44 s (95 atoms, 8 steps) to 4.9 min (95 atoms, spin-polarised, 10 steps) on 16 vCPUs (AMD EPYC), summing to 59 min.", "r²SCAN single point, 40 runs: from 23 s (95 atoms, 9 k-points) to 2.5 min (95 atoms, 9 k-points, spin-polarised) on 16 vCPUs (AMD EPYC), summing to 49 min.", "r²SCAN single point, 2 runs (12 atoms): 8 s (72 k-points) and 9 s (128 k-points) on 4 vCPUs (AMD EPYC).", "r²SCAN single point, 5 runs (95 atoms, 9 k-points, spin-polarised): 2.6 to 5.6 min each on 16 vCPUs (AMD EPYC), summing to 21 min.", "Together these used 35 vCPU-hours.", "Its runs, timed or not, include those on the perfect crystal, but not any shared ones behind its element's energy."]}}